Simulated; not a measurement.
{"formula": "MoCo3", "space_group": "P6_3/mmc", "property": "electron–phonon coupling and superconductivity", "method": {"name": "An attempt at harmonic phonons and their coupling to the electrons by linear response in r²SCAN, without spin–orbit coupling, and then at the isotropic Eliashberg equations, with an assumed μ* of 0.13, the conventional value (arXiv:cond-mat/9604124), which we take at the phonons' root mean square energy", "program": "dft", "known_error": "In our tests on 39 superconductors it gave 0.3 to 5.5 times the measured transition temperature, and typically 1.3 times, on 20 its λ was typically 1.5 times the value inferred from experiment, and a few metals that hardly superconduct, or don't, got transitions of up to 12 K."}, "notes": ["The remaining notes are on the crystal's structure and ground state.", "r²SCAN puts the magnetic metals Cr, Fe and Co too low in energy beside many of their compounds, so one that has been made can seem unstable, most of all where that element is among its competing phases.", "A non-collinear magnetic order, of which none was calculated, may be lower.", "r²SCAN can give a metal moments that are too large, or that the real one lacks, and can choose the wrong order."], "caution": "Some of these results are doubtful; see the notes after them.", "structure": {"cell": {"a": 5.076, "c": 4.132}, "sites": [["Mo", "2c", "1/3", "2/3", 0.25], ["Co", "6h", 0.8374, 0.6748, 0.25]], "relaxed_in": "r²SCAN", "starting_structure": "a measured one from the Crystallography Open Database"}, "values": {"electron_phonon_coupling_lambda": null, "superconducting_temperature_K": null}, "ground_state": {"method": "r²SCAN", "program": "dft", "energy_above_hull_meV_per_atom": 102, "magnetic_order": "antiferromagnetic"}, "notes_on_the_results": {"notes": ["No value is given. The ground state has moments, which a run in PBEsol didn't keep, and this calculation is of the crystal without them.", "The run's numbers follow all the same. They may be far off.", "The DFT code relaxed the crystal again in r²SCAN, where its volume is 3.2% smaller. Linear response gave its harmonic phonons and their coupling to the electrons, on a mesh that stands for a supercell 12 Å wide. The electrons' smearing of 0.4 eV, with which the phonons were calculated, can hide a weak charge-density wave. For the sums over the Fermi surface, the phonons and their coupling were interpolated onto a much denser mesh.", "Coupling: λ = 0.28, with 1.10 states per eV per atom at r²SCAN's Fermi level. The density of states is averaged over much less than 0.1 eV, and a mean over that range differs from it. The phonons that couple have a logarithmic mean of 26.8 meV and a root mean square of 28.4 meV, so λ⟨ω²⟩ = 229 meV². That product goes inversely as the mass of the atoms that move, so it weighs light atoms most, and compares the strength of scattering only between crystals of like masses. The highest phonon is 39.5 meV.", "Phonons under 27.8 meV give half of λ. By wavevector, the 43% of the zone that couples most strongly gives half. The three lowest of the 24 branches give 11%. By the atoms that move, Mo gives 0.07 and Co gives 0.22.", "Transition: the isotropic Eliashberg equations give none down to 0.1 K with an assumed repulsion of μ* = 0.13, or even 0.10.", "The coupling makes the electrons 1 + λ = 1.28 times as heavy, and with that their heat capacity over the temperature is γ = 13.36 mJ/(mol K²) per formula unit. The bands alone give a plasma energy of E = 3.7 eV and a Fermi speed of v = 0.23 × 10⁶ m/s, in the mean over directions. With no isotropic transition, no gap, penetration depth or coherence length is given.", "With an eighth of the points on the mesh for the Fermi surface, λ comes out 2% higher. The full mesh's density of states is within 3% of the converged one. The phonons' own mesh wasn't refined. The phonons were calculated directly at none of the wavevectors that would double the primitive cell, so an instability there could be missed.", "The remaining notes are on the crystal's structure and ground state.", "In its magnetic order, a distortion strains the crystal by up to 0.9% and shifts atoms by up to 0.02 Å, which is averaged out in the structure that is given."]}, "run_times": {"this_property": ["r²SCAN single point, 2 runs (8 atoms): 5 s (150 k-points) and 11 s (1,200 k-points) on 4 vCPUs (Intel Xeon).", "r²SCAN relaxation (8 atoms, 576 k-points, 6 steps): 25 s on 4 vCPUs (Intel Xeon).", "r²SCAN DFPT electron–phonon coupling with its ground state, Boltzmann resistivity and Eliashberg equations (8 atoms, 9×9×9 k-mesh, 3×3×3 q-mesh, 20×20×20 fine k- and q-mesh): 11 min on 60 vCPUs (Intel Xeon).", "Together these used 11 vCPU-hours."]}}